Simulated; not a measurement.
{"formula": "LaGaF6", "space_group": "R-3m", "property": "orbital make-up of the electronic states", "method": {"name": "r²SCAN, with Löwdin's projections of the states", "program": "our DFT code", "known_error": "In our tests on 61 crystals, our DFT code and VASP agreed within 0.05 eV on a centre and 1 point on a share nine times in ten, but another choice of orbitals often changes a share by 10 to 60% of itself, and typically moves a centre by 0.1 eV, or by 0.3 for an early metal's d and 0.7 for a metal's p."}, "notes": ["Our DFT code projects the states on free atoms' orbitals, made orthogonal by Löwdin's method, and our own script averages over energy, so counts and shares are approximate.", "A shell's centre is the mean energy of the middle 80% of its filled states, over all its element's atoms, and its marks are the means around their 10% and 90% points. Its count includes its share of the bonds, so a formally empty shell has one too.", "What a shell has below the lowest energy that is counted, as in the 2s bands of N, O and F, is left out, so its count can be short.", "Energies are from the valence-band top, and states are counted down to −12 eV, or −17 for Ga 4s. A shell may have gaps between its marks, so its centre is a mean and needn't be a level. Weight in a distant band can pull a mark far out, and the centre too.", "The shares of the highest filled and the lowest empty state are means over any states that are degenerate with them. Those within 0.3 eV can differ, since a flatter band nearby can outweigh that state.", "Most metals' empty p shells aren't projected on, so their neighbours' counts and shares take in part of that weight.", "The d shell of La is wide enough to take in part of the neighbours' states, so its weight in the filled states can be too high.", "The f shell of La is empty in the free atom, so its count is mixed in from other states, and its weight in the filled states depends much on the projection.", "r²SCAN puts the empty f levels of La too low, so their share of the lowest empty states can be too high.", "The remaining notes are on the crystal's structure and ground state.", "The gap of a halide in r²SCAN is typically 25 to 35% too narrow, by our tests."], "values": {"filled_shells": {"La 5d": {"electrons_per_atom": 0.8, "centre_eV": -2.69, "lower_mark_eV": -4.3, "upper_mark_eV": -1.5}, "La 4f": {"electrons_per_atom": 0.1, "centre_eV": -2.0, "lower_mark_eV": -3.9, "upper_mark_eV": -0.9}, "Ga 4s": {"electrons_per_atom": 0.4, "centre_eV": -5.35, "lower_mark_eV": -5.6, "upper_mark_eV": -4.2}, "Ga 4p": {"electrons_per_atom": 0.5, "centre_eV": -3.38, "lower_mark_eV": -4.0, "upper_mark_eV": -2.0}, "F 2p": {"electrons_per_atom": 5.6, "centre_eV": -1.94, "lower_mark_eV": -4.0, "upper_mark_eV": -0.7}}, "shares_within_0.3_eV_of_the_valence_band_top_percent": {"F 2p": 100}, "shares_within_0.3_eV_of_the_conduction_band_bottom_percent": {"La 4f": 99, "F 2p": 1}, "shares_of_the_highest_filled_state_percent": {"F 2p": 100}, "shares_of_the_lowest_empty_state_percent": {"La 4f": 99}}, "structure": {"cell": {"a": 6.996, "c": 6.836}, "sites": [["La", "3a", 0, 0, 0], ["Ga", "3b", 0, 0, 0.5], ["F", "18h", 0.1207, 0.8793, 0.6723]], "relaxed_in": "r²SCAN", "starting_structure": "a calculated one from the Alexandria database"}, "ground_state": {"method": "r²SCAN", "program": "our DFT code", "energy_above_hull_meV_per_atom": 49, "magnetic_order": "none"}, "run_times": {"this_property": ["Our DFT code, r²SCAN single point with density of states (8 atoms, 6×6×6 k-mesh, 12×12×12 k-mesh for the density of states): 6 s on 16 vCPUs (AMD EPYC)."]}}